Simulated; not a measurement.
{"series": "Oxygen vacancies in whole cells of amorphous In–Zn oxides", "what_changes": "Zn's share of the cations, and the rate of cooling where the members' names differ in it", "about": "These values are gathered from the members' own records, and the series may have further members that aren't given here. A pair of members is compared in the methods that have both. The methods disagree on it if two put it in opposite orders, each by more than any stated margin, and it's otherwise too close to tell if one is within that margin. Signs are counted likewise. A percentage is null where the mean size is within the margin. Agreement between methods doesn't show that they're right.", "quantities": [{"quantity": "the mean over cells of the level (+2/0) between a cell's lowest forms, from the conduction edge, in eV", "methods_and_checks": ["Plane-wave PAW DFT, in periodic amorphous cells of about 72 metal atoms that a learned potential quenched and r²SCAN relaxed. r²SCAN found the structures, and the hybrids are single points there. DD-PBE0 has 1/ε∞ of exact exchange, and HISS is a double range-separated hybrid. \"HSE06, relaxed\" is no single point, but has each structure converged again in HSE06. The hybrids ran only at each cell's weightiest sites and saddles, of which there are mostly 10 to 25. The ionised vacancy's lowest site is the lowest of a search with a short anneal, net of any lasting gain that was found in the glass, and without changes that span the cell, which can lie lower. A neutral form counts only if it keeps its electrons, though one that gives them to the conduction band may lie lower. The methods share their cells, so they can agree on a difference that is only the cells' scatter, and the margin is only about one standard error of a difference. A formation energy has the Fermi level at the same method's conduction edge, with the atoms at rest, counts O from ½O₂ and H from ½H₂, and has Kumagai and Oba's correction for a charge's images, as the mean over the cell's converged structures at that charge. The level is the Fermi level at which the lowest forms that were found at the two charges tie, wherever they lie in the cell. It's counted from that edge, so one in the gap is negative. We found no measured thermodynamic level or formation energy of this defect in an amorphous film, so those and their trends with composition are unchecked. In crystalline ZnO, each method makes the vacancy deep, with no stable +1 charge, as is observed. Its filled level's depth there was 32% (1.0 eV) less than its absorption peak's energy in HSE06, which misses our bar of 0.8 eV, and 9 to 11% less in DD-PBE0 and HISS. With no bar set, 53 neutral vacancies' filled levels in amorphous InGaZnO₄ were compared with the mean optical depths of states in two sorts of transistor, which were put down to vacancies only by comparison with DFT. On average HSE06's were 17 and 31% too shallow, DD-PBE0's 36 and 13% too deep, and HISS's within 15%. HSE06's gap of amorphous InGaZnO₄ is 21% under measured ones, and DD-PBE0's and HISS's are 8 to 9% over."], "members": [{"member": "In:Ga:Zn = 1:0:0, cooled at 30 K/ps", "note": "7 cells have it, and the standard error is about 0.05. In 3 of those cells it rests on a trap that is shallow in r²SCAN, and half or more of such forms ionised in a larger cell.", "r²SCAN": 0.73, "HSE06": 0.65, "DD-PBE0": 0.37, "HISS": 0.43, "HSE06, relaxed": 0.61}, {"member": "In:Ga:Zn = 5:0:1, cooled at 30 K/ps", "note": "6 cells have it, and the standard error is about 0.06. In 2 of those cells it rests on a trap that is shallow in r²SCAN, and half or more of such forms ionised in a larger cell.", "r²SCAN": 0.8, "HSE06": 0.64, "DD-PBE0": 0.36, "HISS": 0.35, "HSE06, relaxed": 0.59}, {"member": "In:Ga:Zn = 2:0:1, cooled at 30 K/ps", "note": "8 cells have it, and the standard error is about 0.05. In 3 of those cells it rests on a trap that is shallow in r²SCAN, and half or more of such forms ionised in a larger cell.", "r²SCAN": 0.67, "HSE06": 0.54, "DD-PBE0": 0.25, "HISS": 0.3, "HSE06, relaxed": 0.51}, {"member": "In:Ga:Zn = 1:0:1, cooled at 10 K/ps", "note": "7 cells have it, and the standard error is about 0.05. In 2 of those cells it rests on a trap that is shallow in r²SCAN, and half or more of such forms ionised in a larger cell.", "r²SCAN": 0.56, "HSE06": 0.38, "DD-PBE0": 0.08, "HISS": 0.08, "HSE06, relaxed": 0.34}, {"member": "In:Ga:Zn = 1:0:2, cooled at 10 K/ps", "note": "7 cells have it, and the standard error is about 0.05. In 1 of those cells it rests on a trap that is shallow in r²SCAN, and half or more of such forms ionised in a larger cell.", "r²SCAN": 0.65, "HSE06": 0.43, "DD-PBE0": 0.13, "HISS": 0.15, "HSE06, relaxed": 0.41}, {"member": "In:Ga:Zn = 1:0:3, cooled at 30 K/ps", "note": "7 cells have it, and the standard error is about 0.07. In 1 of those cells it rests on a trap that is shallow in r²SCAN, and half or more of such forms ionised in a larger cell.", "r²SCAN": 0.62, "HSE06": 0.39, "DD-PBE0": 0.08, "HISS": 0.12, "HSE06, relaxed": 0.37}, {"member": "In:Ga:Zn = 1:0:5, cooled at 30 K/ps", "note": "6 cells have it, and the standard error is about 0.08. In 1 of those cells it rests on a trap that is shallow in r²SCAN, and half or more of such forms ionised in a larger cell.", "r²SCAN": 0.55, "HSE06": 0.33, "DD-PBE0": 0.02, "HISS": 0.05, "HSE06, relaxed": 0.31}], "agreement": {"margin": 0.12, "all methods": {"on_each_member's_sign": {"agree": 4, "disagree": 0, "too_close_to_tell": 3}, "on_each_pair's_order": {"agree": 6, "disagree": 0, "too_close_to_tell": 15}}, "HSE06 against r²SCAN": {"on_each_member's_sign": {"agree": 7, "disagree": 0}, "on_each_pair's_order": {"agree": 6, "disagree": 0, "too_close_to_tell": 15}, "mean_difference": -0.174, "mean_absolute_difference_as_percent_of_the_mean_size": 26.6, "mean_absolute_difference_in_changes_between_members_as_percent_of_their_mean_size": null}, "DD-PBE0 against r²SCAN": {"on_each_member's_sign": {"agree": 4, "disagree": 0, "too_close_to_tell": 3}, "on_each_pair's_order": {"agree": 6, "disagree": 0, "too_close_to_tell": 15}, "mean_difference": -0.47, "mean_absolute_difference_as_percent_of_the_mean_size": 71.8, "mean_absolute_difference_in_changes_between_members_as_percent_of_their_mean_size": null}, "HISS against r²SCAN": {"on_each_member's_sign": {"agree": 4, "disagree": 0, "too_close_to_tell": 3}, "on_each_pair's_order": {"agree": 6, "disagree": 0, "too_close_to_tell": 15}, "mean_difference": -0.443, "mean_absolute_difference_as_percent_of_the_mean_size": 67.7, "mean_absolute_difference_in_changes_between_members_as_percent_of_their_mean_size": null}, "HSE06, relaxed against r²SCAN": {"on_each_member's_sign": {"agree": 7, "disagree": 0}, "on_each_pair's_order": {"agree": 6, "disagree": 0, "too_close_to_tell": 15}, "mean_difference": -0.206, "mean_absolute_difference_as_percent_of_the_mean_size": 31.4, "mean_absolute_difference_in_changes_between_members_as_percent_of_their_mean_size": null}}}, {"quantity": "the mean over cells of a cell's lowest formation energy at charge +2, with the Fermi level at the conduction edge, in eV", "methods_and_checks": ["Plane-wave PAW DFT, in periodic amorphous cells of about 72 metal atoms that a learned potential quenched and r²SCAN relaxed. r²SCAN found the structures, and the hybrids are single points there. DD-PBE0 has 1/ε∞ of exact exchange, and HISS is a double range-separated hybrid. \"HSE06, relaxed\" is no single point, but has each structure converged again in HSE06. The hybrids ran only at each cell's weightiest sites and saddles, of which there are mostly 10 to 25. The ionised vacancy's lowest site is the lowest of a search with a short anneal, net of any lasting gain that was found in the glass, and without changes that span the cell, which can lie lower. A neutral form counts only if it keeps its electrons, though one that gives them to the conduction band may lie lower. The methods share their cells, so they can agree on a difference that is only the cells' scatter, and the margin is only about one standard error of a difference. A formation energy has the Fermi level at the same method's conduction edge, with the atoms at rest, counts O from ½O₂ and H from ½H₂, and has Kumagai and Oba's correction for a charge's images, as the mean over the cell's converged structures at that charge. The level is the Fermi level at which the lowest forms that were found at the two charges tie, wherever they lie in the cell. It's counted from that edge, so one in the gap is negative. We found no measured thermodynamic level or formation energy of this defect in an amorphous film, so those and their trends with composition are unchecked. In crystalline ZnO, each method makes the vacancy deep, with no stable +1 charge, as is observed. Its filled level's depth there was 32% (1.0 eV) less than its absorption peak's energy in HSE06, which misses our bar of 0.8 eV, and 9 to 11% less in DD-PBE0 and HISS. With no bar set, 53 neutral vacancies' filled levels in amorphous InGaZnO₄ were compared with the mean optical depths of states in two sorts of transistor, which were put down to vacancies only by comparison with DFT. On average HSE06's were 17 and 31% too shallow, DD-PBE0's 36 and 13% too deep, and HISS's within 15%. HSE06's gap of amorphous InGaZnO₄ is 21% under measured ones, and DD-PBE0's and HISS's are 8 to 9% over."], "members": [{"member": "In:Ga:Zn = 1:0:0, cooled at 30 K/ps", "note": "7 cells have it, and the standard error is about 0.08.", "r²SCAN": 0.96, "HSE06": 0.96, "DD-PBE0": 1.52, "HISS": 1.86, "HSE06, relaxed": 1.03}, {"member": "In:Ga:Zn = 5:0:1, cooled at 30 K/ps", "note": "6 cells have it, and the standard error is about 0.07.", "r²SCAN": 1.0, "HSE06": 1.01, "DD-PBE0": 1.59, "HISS": 1.93, "HSE06, relaxed": 1.1}, {"member": "In:Ga:Zn = 2:0:1, cooled at 30 K/ps", "note": "8 cells have it, and the standard error is about 0.07.", "r²SCAN": 1.15, "HSE06": 1.22, "DD-PBE0": 1.8, "HISS": 2.11, "HSE06, relaxed": 1.29}, {"member": "In:Ga:Zn = 1:0:1, cooled at 10 K/ps", "note": "7 cells have it, and the standard error is about 0.09.", "r²SCAN": 1.43, "HSE06": 1.49, "DD-PBE0": 2.1, "HISS": 2.38, "HSE06, relaxed": 1.56}, {"member": "In:Ga:Zn = 1:0:2, cooled at 10 K/ps", "note": "7 cells have it, and the standard error is about 0.09.", "r²SCAN": 1.42, "HSE06": 1.55, "DD-PBE0": 2.16, "HISS": 2.44, "HSE06, relaxed": 1.6}, {"member": "In:Ga:Zn = 1:0:3, cooled at 30 K/ps", "note": "7 cells have it, and the standard error is about 0.12.", "r²SCAN": 1.44, "HSE06": 1.62, "DD-PBE0": 2.25, "HISS": 2.48, "HSE06, relaxed": 1.67}, {"member": "In:Ga:Zn = 1:0:5, cooled at 30 K/ps", "note": "6 cells have it, and the standard error is about 0.10.", "r²SCAN": 1.62, "HSE06": 1.81, "DD-PBE0": 2.45, "HISS": 2.72, "HSE06, relaxed": 1.85}], "agreement": {"margin": 0.17, "all methods": {"on_each_member's_sign": {"agree": 7, "disagree": 0}, "on_each_pair's_order": {"agree": 16, "disagree": 0, "too_close_to_tell": 5}}, "HSE06 against r²SCAN": {"on_each_member's_sign": {"agree": 7, "disagree": 0}, "on_each_pair's_order": {"agree": 16, "disagree": 0, "too_close_to_tell": 5}, "mean_difference": 0.0914, "mean_absolute_difference_as_percent_of_the_mean_size": 7.1, "mean_absolute_difference_in_changes_between_members_as_percent_of_their_mean_size": 31.2}, "DD-PBE0 against r²SCAN": {"on_each_member's_sign": {"agree": 7, "disagree": 0}, "on_each_pair's_order": {"agree": 16, "disagree": 0, "too_close_to_tell": 5}, "mean_difference": 0.693, "mean_absolute_difference_as_percent_of_the_mean_size": 53.8, "mean_absolute_difference_in_changes_between_members_as_percent_of_their_mean_size": 42.7}, "HISS against r²SCAN": {"on_each_member's_sign": {"agree": 7, "disagree": 0}, "on_each_pair's_order": {"agree": 16, "disagree": 0, "too_close_to_tell": 5}, "mean_difference": 0.986, "mean_absolute_difference_as_percent_of_the_mean_size": 76.5, "mean_absolute_difference_in_changes_between_members_as_percent_of_their_mean_size": 28.3}, "HSE06, relaxed against r²SCAN": {"on_each_member's_sign": {"agree": 7, "disagree": 0}, "on_each_pair's_order": {"agree": 16, "disagree": 0, "too_close_to_tell": 5}, "mean_difference": 0.154, "mean_absolute_difference_as_percent_of_the_mean_size": 12.0, "mean_absolute_difference_in_changes_between_members_as_percent_of_their_mean_size": 25.2}}}, {"quantity": "the mean over cells of a cell's lowest formation energy at charge 0, with the Fermi level at the conduction edge, in eV", "methods_and_checks": ["Plane-wave PAW DFT, in periodic amorphous cells of about 72 metal atoms that a learned potential quenched and r²SCAN relaxed. r²SCAN found the structures, and the hybrids are single points there. DD-PBE0 has 1/ε∞ of exact exchange, and HISS is a double range-separated hybrid. \"HSE06, relaxed\" is no single point, but has each structure converged again in HSE06. The hybrids ran only at each cell's weightiest sites and saddles, of which there are mostly 10 to 25. The ionised vacancy's lowest site is the lowest of a search with a short anneal, net of any lasting gain that was found in the glass, and without changes that span the cell, which can lie lower. A neutral form counts only if it keeps its electrons, though one that gives them to the conduction band may lie lower. The methods share their cells, so they can agree on a difference that is only the cells' scatter, and the margin is only about one standard error of a difference. A formation energy has the Fermi level at the same method's conduction edge, with the atoms at rest, counts O from ½O₂ and H from ½H₂, and has Kumagai and Oba's correction for a charge's images, as the mean over the cell's converged structures at that charge. The level is the Fermi level at which the lowest forms that were found at the two charges tie, wherever they lie in the cell. It's counted from that edge, so one in the gap is negative. We found no measured thermodynamic level or formation energy of this defect in an amorphous film, so those and their trends with composition are unchecked. In crystalline ZnO, each method makes the vacancy deep, with no stable +1 charge, as is observed. Its filled level's depth there was 32% (1.0 eV) less than its absorption peak's energy in HSE06, which misses our bar of 0.8 eV, and 9 to 11% less in DD-PBE0 and HISS. With no bar set, 53 neutral vacancies' filled levels in amorphous InGaZnO₄ were compared with the mean optical depths of states in two sorts of transistor, which were put down to vacancies only by comparison with DFT. On average HSE06's were 17 and 31% too shallow, DD-PBE0's 36 and 13% too deep, and HISS's within 15%. HSE06's gap of amorphous InGaZnO₄ is 21% under measured ones, and DD-PBE0's and HISS's are 8 to 9% over."], "members": [{"member": "In:Ga:Zn = 1:0:0, cooled at 30 K/ps", "note": "7 cells have it, and the standard error is about 0.07.", "r²SCAN": 2.41, "HSE06": 2.26, "DD-PBE0": 2.26, "HISS": 2.72, "HSE06, relaxed": 2.24}, {"member": "In:Ga:Zn = 5:0:1, cooled at 30 K/ps", "note": "7 cells have it, and the standard error is about 0.11.", "r²SCAN": 2.54, "HSE06": 2.25, "DD-PBE0": 2.26, "HISS": 2.59, "HSE06, relaxed": 2.25}, {"member": "In:Ga:Zn = 2:0:1, cooled at 30 K/ps", "note": "8 cells have it, and the standard error is about 0.07.", "r²SCAN": 2.49, "HSE06": 2.3, "DD-PBE0": 2.31, "HISS": 2.7, "HSE06, relaxed": 2.3}, {"member": "In:Ga:Zn = 1:0:1, cooled at 10 K/ps", "note": "7 cells have it, and the standard error is about 0.08.", "r²SCAN": 2.54, "HSE06": 2.25, "DD-PBE0": 2.26, "HISS": 2.54, "HSE06, relaxed": 2.23}, {"member": "In:Ga:Zn = 1:0:2, cooled at 10 K/ps", "note": "7 cells have it, and the standard error is about 0.10.", "r²SCAN": 2.72, "HSE06": 2.41, "DD-PBE0": 2.43, "HISS": 2.73, "HSE06, relaxed": 2.41}, {"member": "In:Ga:Zn = 1:0:3, cooled at 30 K/ps", "note": "7 cells have it, and the standard error is about 0.12.", "r²SCAN": 2.69, "HSE06": 2.4, "DD-PBE0": 2.42, "HISS": 2.72, "HSE06, relaxed": 2.4}, {"member": "In:Ga:Zn = 1:0:5, cooled at 30 K/ps", "note": "6 cells have it, and the standard error is about 0.09.", "r²SCAN": 2.73, "HSE06": 2.48, "DD-PBE0": 2.49, "HISS": 2.83, "HSE06, relaxed": 2.47}], "agreement": {"margin": 0.17, "all methods": {"on_each_member's_sign": {"agree": 7, "disagree": 0}, "on_each_pair's_order": {"agree": 2, "disagree": 0, "too_close_to_tell": 19}}, "HSE06 against r²SCAN": {"on_each_member's_sign": {"agree": 7, "disagree": 0}, "on_each_pair's_order": {"agree": 4, "disagree": 0, "too_close_to_tell": 17}, "mean_difference": -0.253, "mean_absolute_difference_as_percent_of_the_mean_size": 9.8, "mean_absolute_difference_in_changes_between_members_as_percent_of_their_mean_size": null}, "DD-PBE0 against r²SCAN": {"on_each_member's_sign": {"agree": 7, "disagree": 0}, "on_each_pair's_order": {"agree": 4, "disagree": 0, "too_close_to_tell": 17}, "mean_difference": -0.241, "mean_absolute_difference_as_percent_of_the_mean_size": 9.3, "mean_absolute_difference_in_changes_between_members_as_percent_of_their_mean_size": null}, "HISS against r²SCAN": {"on_each_member's_sign": {"agree": 7, "disagree": 0}, "on_each_pair's_order": {"agree": 3, "disagree": 0, "too_close_to_tell": 18}, "mean_difference": 0.101, "mean_absolute_difference_as_percent_of_the_mean_size": 3.9, "mean_absolute_difference_in_changes_between_members_as_percent_of_their_mean_size": null}, "HSE06, relaxed against r²SCAN": {"on_each_member's_sign": {"agree": 7, "disagree": 0}, "on_each_pair's_order": {"agree": 4, "disagree": 0, "too_close_to_tell": 17}, "mean_difference": -0.26, "mean_absolute_difference_as_percent_of_the_mean_size": 10.0, "mean_absolute_difference_in_changes_between_members_as_percent_of_their_mean_size": null}}}, {"quantity": "the mean over cells of the long-range barrier at charge +2, in eV", "methods_and_checks": ["Plane-wave PAW DFT, in periodic amorphous cells of about 72 metal atoms that a learned potential quenched and r²SCAN relaxed. r²SCAN found the structures, and the hybrids are single points there. DD-PBE0 has 1/ε∞ of exact exchange, and HISS is a double range-separated hybrid. \"HSE06, relaxed\" is no single point, but has each structure converged again in HSE06. The hybrids ran only at each cell's weightiest sites and saddles, of which there are mostly 10 to 25. The ionised vacancy's lowest site is the lowest of a search with a short anneal, net of any lasting gain that was found in the glass, and without changes that span the cell, which can lie lower. A neutral form counts only if it keeps its electrons, though one that gives them to the conduction band may lie lower. The methods share their cells, so they can agree on a difference that is only the cells' scatter, and the margin is only about one standard error of a difference. D is the diffusivity of one defect of charge +2 on a cell's network of hops, and the barrier is that of the lowest way across it. D is the vacancy's, as the net flow of O that it carries, and not a tracer's. D at the edge is for the Fermi level at the conduction edge, if the ionised vacancy freely becomes the cell's lowest neutral one, which is assumed not to move. That one's hops would raise it, and a lower neutral form would lower it. It leaves out the charge +1, and the change in vibrations between those two. We found no measured barrier or rate that is known to be this defect's, so these values are unchecked. Models of films' anneals and transistors' drift that were built on like calculations have missed their tests against measurements."], "members": [{"member": "In:Ga:Zn = 1:0:0, cooled at 30 K/ps", "note": "7 cells have it, and the standard error is about 0.08. ", "r²SCAN": 1.16, "HSE06": 1.22, "DD-PBE0": 1.22, "HISS": 1.41, "HSE06, relaxed": 1.2}, {"member": "In:Ga:Zn = 5:0:1, cooled at 30 K/ps", "note": "6 cells have it, and the standard error is about 0.09.", "r²SCAN": 1.15, "HSE06": 1.19, "DD-PBE0": 1.19, "HISS": 1.34, "HSE06, relaxed": 1.18}, {"member": "In:Ga:Zn = 2:0:1, cooled at 30 K/ps", "note": "8 cells have it, and the standard error is about 0.08.", "r²SCAN": 1.12, "HSE06": 1.15, "DD-PBE0": 1.15, "HISS": 1.31, "HSE06, relaxed": 1.16}, {"member": "In:Ga:Zn = 1:0:1, cooled at 10 K/ps", "note": "7 cells have it, and the standard error is about 0.05.", "r²SCAN": 1.17, "HSE06": 1.27, "DD-PBE0": 1.27, "HISS": 1.47, "HSE06, relaxed": 1.25}, {"member": "In:Ga:Zn = 1:0:2, cooled at 10 K/ps", "note": "7 cells have it, and the standard error is about 0.06.", "r²SCAN": 1.25, "HSE06": 1.29, "DD-PBE0": 1.29, "HISS": 1.42, "HSE06, relaxed": 1.29}, {"member": "In:Ga:Zn = 1:0:3, cooled at 30 K/ps", "note": "7 cells have it, and the standard error is about 0.07.", "r²SCAN": 1.35, "HSE06": 1.42, "DD-PBE0": 1.42, "HISS": 1.62, "HSE06, relaxed": 1.41}, {"member": "In:Ga:Zn = 1:0:5, cooled at 30 K/ps", "note": "6 cells have it, and the standard error is about 0.10.", "r²SCAN": 1.24, "HSE06": 1.34, "DD-PBE0": 1.34, "HISS": 1.5, "HSE06, relaxed": 1.34}], "agreement": {"margin": 0.15, "all methods": {"on_each_member's_sign": {"agree": 7, "disagree": 0}, "on_each_pair's_order": {"agree": 3, "disagree": 0, "too_close_to_tell": 18}}, "HSE06 against r²SCAN": {"on_each_member's_sign": {"agree": 7, "disagree": 0}, "on_each_pair's_order": {"agree": 3, "disagree": 0, "too_close_to_tell": 18}, "mean_difference": 0.0629, "mean_absolute_difference_as_percent_of_the_mean_size": 5.2, "mean_absolute_difference_in_changes_between_members_as_percent_of_their_mean_size": null}, "DD-PBE0 against r²SCAN": {"on_each_member's_sign": {"agree": 7, "disagree": 0}, "on_each_pair's_order": {"agree": 3, "disagree": 0, "too_close_to_tell": 18}, "mean_difference": 0.0629, "mean_absolute_difference_as_percent_of_the_mean_size": 5.2, "mean_absolute_difference_in_changes_between_members_as_percent_of_their_mean_size": null}, "HISS against r²SCAN": {"on_each_member's_sign": {"agree": 7, "disagree": 0}, "on_each_pair's_order": {"agree": 3, "disagree": 0, "too_close_to_tell": 18}, "mean_difference": 0.233, "mean_absolute_difference_as_percent_of_the_mean_size": 19.3, "mean_absolute_difference_in_changes_between_members_as_percent_of_their_mean_size": null}, "HSE06, relaxed against r²SCAN": {"on_each_member's_sign": {"agree": 7, "disagree": 0}, "on_each_pair's_order": {"agree": 4, "disagree": 0, "too_close_to_tell": 17}, "mean_difference": 0.0557, "mean_absolute_difference_as_percent_of_the_mean_size": 4.6, "mean_absolute_difference_in_changes_between_members_as_percent_of_their_mean_size": null}}}, {"quantity": "the mean over cells of the formation energy at charge +2 at the top of the lowest way of hops across a cell, with the Fermi level at the conduction edge, in eV", "methods_and_checks": ["Plane-wave PAW DFT, in periodic amorphous cells of about 72 metal atoms that a learned potential quenched and r²SCAN relaxed. r²SCAN found the structures, and the hybrids are single points there. DD-PBE0 has 1/ε∞ of exact exchange, and HISS is a double range-separated hybrid. \"HSE06, relaxed\" is no single point, but has each structure converged again in HSE06. The hybrids ran only at each cell's weightiest sites and saddles, of which there are mostly 10 to 25. The ionised vacancy's lowest site is the lowest of a search with a short anneal, net of any lasting gain that was found in the glass, and without changes that span the cell, which can lie lower. A neutral form counts only if it keeps its electrons, though one that gives them to the conduction band may lie lower. The methods share their cells, so they can agree on a difference that is only the cells' scatter, and the margin is only about one standard error of a difference. A formation energy has the Fermi level at the same method's conduction edge, with the atoms at rest, counts O from ½O₂ and H from ½H₂, and has Kumagai and Oba's correction for a charge's images, as the mean over the cell's converged structures at that charge. The level is the Fermi level at which the lowest forms that were found at the two charges tie, wherever they lie in the cell. It's counted from that edge, so one in the gap is negative. We found no measured barrier or rate that is known to be this defect's, so these values are unchecked. Models of films' anneals and transistors' drift that were built on like calculations have missed their tests against measurements."], "members": [{"member": "In:Ga:Zn = 1:0:0, cooled at 30 K/ps", "note": "7 cells have it, and the standard error is about 0.11. ", "r²SCAN": 2.12, "HSE06": 2.18, "DD-PBE0": 2.74, "HISS": 3.27, "HSE06, relaxed": 2.24}, {"member": "In:Ga:Zn = 5:0:1, cooled at 30 K/ps", "note": "6 cells have it, and the standard error is about 0.11.", "r²SCAN": 2.15, "HSE06": 2.21, "DD-PBE0": 2.78, "HISS": 3.27, "HSE06, relaxed": 2.29}, {"member": "In:Ga:Zn = 2:0:1, cooled at 30 K/ps", "note": "8 cells have it, and the standard error is about 0.06.", "r²SCAN": 2.27, "HSE06": 2.37, "DD-PBE0": 2.96, "HISS": 3.42, "HSE06, relaxed": 2.45}, {"member": "In:Ga:Zn = 1:0:1, cooled at 10 K/ps", "note": "7 cells have it, and the standard error is about 0.10.", "r²SCAN": 2.6, "HSE06": 2.77, "DD-PBE0": 3.37, "HISS": 3.85, "HSE06, relaxed": 2.82}, {"member": "In:Ga:Zn = 1:0:2, cooled at 10 K/ps", "note": "7 cells have it, and the standard error is about 0.12.", "r²SCAN": 2.67, "HSE06": 2.84, "DD-PBE0": 3.45, "HISS": 3.86, "HSE06, relaxed": 2.88}, {"member": "In:Ga:Zn = 1:0:3, cooled at 30 K/ps", "note": "7 cells have it, and the standard error is about 0.11.", "r²SCAN": 2.79, "HSE06": 3.03, "DD-PBE0": 3.67, "HISS": 4.1, "HSE06, relaxed": 3.08}, {"member": "In:Ga:Zn = 1:0:5, cooled at 30 K/ps", "note": "6 cells have it, and the standard error is about 0.10.", "r²SCAN": 2.86, "HSE06": 3.15, "DD-PBE0": 3.8, "HISS": 4.23, "HSE06, relaxed": 3.18}], "agreement": {"margin": 0.17, "all methods": {"on_each_member's_sign": {"agree": 7, "disagree": 0}, "on_each_pair's_order": {"agree": 15, "disagree": 0, "too_close_to_tell": 6}}, "HSE06 against r²SCAN": {"on_each_member's_sign": {"agree": 7, "disagree": 0}, "on_each_pair's_order": {"agree": 15, "disagree": 0, "too_close_to_tell": 6}, "mean_difference": 0.156, "mean_absolute_difference_as_percent_of_the_mean_size": 6.2, "mean_absolute_difference_in_changes_between_members_as_percent_of_their_mean_size": 28.7}, "DD-PBE0 against r²SCAN": {"on_each_member's_sign": {"agree": 7, "disagree": 0}, "on_each_pair's_order": {"agree": 15, "disagree": 0, "too_close_to_tell": 6}, "mean_difference": 0.759, "mean_absolute_difference_as_percent_of_the_mean_size": 30.4, "mean_absolute_difference_in_changes_between_members_as_percent_of_their_mean_size": 39.7}, "HISS against r²SCAN": {"on_each_member's_sign": {"agree": 7, "disagree": 0}, "on_each_pair's_order": {"agree": 15, "disagree": 0, "too_close_to_tell": 6}, "mean_difference": 1.22, "mean_absolute_difference_as_percent_of_the_mean_size": 48.9, "mean_absolute_difference_in_changes_between_members_as_percent_of_their_mean_size": 30.0}, "HSE06, relaxed against r²SCAN": {"on_each_member's_sign": {"agree": 7, "disagree": 0}, "on_each_pair's_order": {"agree": 15, "disagree": 0, "too_close_to_tell": 6}, "mean_difference": 0.211, "mean_absolute_difference_as_percent_of_the_mean_size": 8.5, "mean_absolute_difference_in_changes_between_members_as_percent_of_their_mean_size": 24.1}}}, {"quantity": "the mean over cells of log10 of D, in cm²/s, at 300 °C", "methods_and_checks": ["Plane-wave PAW DFT, in periodic amorphous cells of about 72 metal atoms that a learned potential quenched and r²SCAN relaxed. r²SCAN found the structures, and the hybrids are single points there. DD-PBE0 has 1/ε∞ of exact exchange, and HISS is a double range-separated hybrid. \"HSE06, relaxed\" is no single point, but has each structure converged again in HSE06. The hybrids ran only at each cell's weightiest sites and saddles, of which there are mostly 10 to 25. The ionised vacancy's lowest site is the lowest of a search with a short anneal, net of any lasting gain that was found in the glass, and without changes that span the cell, which can lie lower. A neutral form counts only if it keeps its electrons, though one that gives them to the conduction band may lie lower. The methods share their cells, so they can agree on a difference that is only the cells' scatter, and the margin is only about one standard error of a difference. D is the diffusivity of one defect of charge +2 on a cell's network of hops, and the barrier is that of the lowest way across it. D is the vacancy's, as the net flow of O that it carries, and not a tracer's. D at the edge is for the Fermi level at the conduction edge, if the ionised vacancy freely becomes the cell's lowest neutral one, which is assumed not to move. That one's hops would raise it, and a lower neutral form would lower it. It leaves out the charge +1, and the change in vibrations between those two. We found no measured barrier or rate that is known to be this defect's, so these values are unchecked. Models of films' anneals and transistors' drift that were built on like calculations have missed their tests against measurements."], "members": [{"member": "In:Ga:Zn = 1:0:0, cooled at 30 K/ps", "note": "7 cells have it, and the standard error is about 0.6. ", "r²SCAN": -11.1, "HISS": -13.0}, {"member": "In:Ga:Zn = 5:0:1, cooled at 30 K/ps", "note": "6 cells have it, and the standard error is about 0.7.", "r²SCAN": -11.4}, {"member": "In:Ga:Zn = 2:0:1, cooled at 30 K/ps", "note": "8 cells have it, and the standard error is about 0.7.", "r²SCAN": -10.4, "HSE06": -10.8, "DD-PBE0": -10.8, "HISS": -12.0, "HSE06, relaxed": -10.8}, {"member": "In:Ga:Zn = 1:0:1, cooled at 10 K/ps", "note": "7 cells have it, and the standard error is about 0.4.", "HSE06": -12.9, "DD-PBE0": -12.9, "HISS": -13.9, "HSE06, relaxed": -12.7}, {"member": "In:Ga:Zn = 1:0:2, cooled at 10 K/ps", "note": "7 cells have it, and the standard error is about 0.4.", "r²SCAN": -11.9, "HSE06": -12.1, "DD-PBE0": -12.1, "HISS": -12.9, "HSE06, relaxed": -12.0}, {"member": "In:Ga:Zn = 1:0:3, cooled at 30 K/ps", "note": "7 cells have it, and the standard error is about 0.6.", "r²SCAN": -12.7, "HSE06": -13.1, "DD-PBE0": -13.2, "HISS": -14.7, "HSE06, relaxed": -13.1}, {"member": "In:Ga:Zn = 1:0:5, cooled at 30 K/ps", "note": "6 cells have it, and the standard error is about 0.8.", "HSE06": -12.2, "DD-PBE0": -12.2, "HISS": -13.7, "HSE06, relaxed": -12.2}]}, {"quantity": "the mean over cells of log10 of D at the edge, in cm²/s, at 300 °C", "methods_and_checks": ["Plane-wave PAW DFT, in periodic amorphous cells of about 72 metal atoms that a learned potential quenched and r²SCAN relaxed. r²SCAN found the structures, and the hybrids are single points there. DD-PBE0 has 1/ε∞ of exact exchange, and HISS is a double range-separated hybrid. \"HSE06, relaxed\" is no single point, but has each structure converged again in HSE06. The hybrids ran only at each cell's weightiest sites and saddles, of which there are mostly 10 to 25. The ionised vacancy's lowest site is the lowest of a search with a short anneal, net of any lasting gain that was found in the glass, and without changes that span the cell, which can lie lower. A neutral form counts only if it keeps its electrons, though one that gives them to the conduction band may lie lower. The methods share their cells, so they can agree on a difference that is only the cells' scatter, and the margin is only about one standard error of a difference. D is the diffusivity of one defect of charge +2 on a cell's network of hops, and the barrier is that of the lowest way across it. D is the vacancy's, as the net flow of O that it carries, and not a tracer's. D at the edge is for the Fermi level at the conduction edge, if the ionised vacancy freely becomes the cell's lowest neutral one, which is assumed not to move. That one's hops would raise it, and a lower neutral form would lower it. It leaves out the charge +1, and the change in vibrations between those two. We found no measured barrier or rate that is known to be this defect's, so these values are unchecked. Models of films' anneals and transistors' drift that were built on like calculations have missed their tests against measurements."], "members": [{"member": "In:Ga:Zn = 1:0:0, cooled at 30 K/ps", "note": "7 cells have it, and the standard error is about 0.6. ", "r²SCAN": -11.1, "HISS": -13.0}, {"member": "In:Ga:Zn = 5:0:1, cooled at 30 K/ps", "note": "6 cells have it, and the standard error is about 0.7.", "r²SCAN": -11.4}, {"member": "In:Ga:Zn = 2:0:1, cooled at 30 K/ps", "note": "8 cells have it, and the standard error is about 0.7.", "r²SCAN": -10.4, "HSE06": -10.8, "DD-PBE0": -10.8, "HISS": -12.0, "HSE06, relaxed": -10.8}, {"member": "In:Ga:Zn = 1:0:1, cooled at 10 K/ps", "note": "7 cells have it, and the standard error is about 0.5.", "HSE06": -12.9, "DD-PBE0": -13.1, "HISS": -14.1, "HSE06, relaxed": -12.7}, {"member": "In:Ga:Zn = 1:0:2, cooled at 10 K/ps", "note": "7 cells have it, and the standard error is about 0.5.", "r²SCAN": -11.9, "HSE06": -12.1, "DD-PBE0": -12.1, "HISS": -13.2, "HSE06, relaxed": -12.0}, {"member": "In:Ga:Zn = 1:0:3, cooled at 30 K/ps", "note": "7 cells have it, and the standard error is about 0.6.", "r²SCAN": -12.7, "HSE06": -13.1, "DD-PBE0": -13.6, "HISS": -15.0, "HSE06, relaxed": -13.1}, {"member": "In:Ga:Zn = 1:0:5, cooled at 30 K/ps", "note": "6 cells have it, and the standard error is about 0.8.", "HSE06": -12.2, "HSE06, relaxed": -12.2}]}]}